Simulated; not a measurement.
{"formula": "TbS2", "space_group": "P2_1/c", "property": "Seebeck coefficient against doping and temperature", "of": {"carriers": "electrons"}, "method": {"name": "Boltzmann equation at a constant relaxation time, on HSE06's bands without spin–orbit coupling, as our own script fitted them to its levels and r²SCAN's", "program": "Our DFT code and BoltzTraP2 26.3.1", "known_error": "In our tests on 16 doped crystals with gaps under 1 eV in r²SCAN, it missed 66 measured coefficients by 20 μV/K in the median, and nine in ten by under 70. Those tests were with spin–orbit coupling."}, "notes": ["BoltzTraP2 interpolated the bands from 764 k-points that symmetry leaves distinct, and misses further points near the edges by about 3 meV.", "Each mass is that of one parabolic band with as many electrons and the same conductivity or Seebeck coefficient. Those are of the electrons alone, and count the undoped crystal's own among them.", "The values without an axis are for grains of all orientations side by side. In so low a symmetry the axes are the conductivity's principal ones, which are found anew at each doping and temperature.", "While one sign of carrier conducts, the coefficient depends on how the relaxation time changes with energy, and not on its length. The second set of values has scattering in proportion to the density of states, which in doped crystals missed measurements by more, nearly always falling short, and sometimes had the wrong sign.", "The highest power factor is sought among the dopings of 10¹⁷ to 10²¹ per cm³ that give the coefficient the carriers' own sign, and leave the Fermi level within 0.5 eV of the gap.", "Doping only moves the Fermi level in the static crystal's bands, which is crude at 10²¹ per cm³. Phonon drag and polarons are left out, and whether the crystal can be so doped or so heated isn't calculated.", "The remaining notes are on the crystal's structure and ground state.", "Tb is calculated as trivalent, with its 4f electrons held in the core, so their moment and levels are left out. Its PAW file is pslibrary's, regenerated with an added f projector that was set by agreement with VASP."], "caution": "Some of these results are doubtful; see the notes after them.", "values": {"net_doping_per_cm3": [1e+18, 1e+19, 1e+20, 1e+21], "seebeck_coefficient_microvolt_per_K": {"300 K": [-364, -177, -50, null], "600 K": [-452, -258, -96, null], "900 K": [-488, -309, -133, null]}, "seebeck_coefficient_with_scattering_by_density_of_states_microvolt_per_K": {"300 K": [-317, -138, -31, null], "600 K": [-405, -214, -63, null], "900 K": [-454, -262, -93, null]}, "seebeck_coefficient_by_axis_microvolt_per_K": {"best conducting": {"300 K": [-363, -176, -50, null], "600 K": [-452, -258, -96, null], "900 K": [-478, -310, -134, null]}, "second": {"300 K": [-364, -177, -51, null], "600 K": [-453, -259, -97, null], "900 K": [-492, -311, -135, null]}, "third": {"300 K": [-363, -176, -49, null], "600 K": [-450, -256, -94, null], "900 K": [-501, -306, -128, null]}}, "conductivity_over_relaxation_time_1e18_per_ohm_m_s": {"300 K": [0.079, 0.79, 7.6, null], "600 K": [0.078, 0.78, 7.5, null], "900 K": [0.078, 0.76, 7.3, null]}, "conductivity_over_relaxation_time_by_axis_1e18_per_ohm_m_s": {"best conducting": {"300 K": [0.095, 0.95, 9.0, null], "600 K": [0.093, 0.93, 8.9, null], "900 K": [0.094, 0.91, 8.8, null]}, "second": {"300 K": [0.09, 0.9, 8.7, null], "600 K": [0.089, 0.89, 8.6, null], "900 K": [0.089, 0.87, 8.5, null]}, "third": {"300 K": [0.053, 0.53, 4.9, null], "600 K": [0.052, 0.52, 4.9, null], "900 K": [0.051, 0.5, 4.7, null]}}, "undoped_seebeck_coefficient_microvolt_per_K": {"600 K": 74, "900 K": 69}, "undoped_seebeck_coefficient_with_scattering_by_density_of_states_microvolt_per_K": {"600 K": -755, "900 K": -496}, "undoped_seebeck_coefficient_by_axis_microvolt_per_K": {"best conducting": {"600 K": 347, "900 K": 264}, "second": {"600 K": -6, "900 K": 16}, "third": {"600 K": -931, "900 K": -664}}, "undoped_conductivity_over_relaxation_time_1e18_per_ohm_m_s": {"600 K": 0.0003, "900 K": 0.016}, "undoped_conductivity_over_relaxation_time_by_axis_1e18_per_ohm_m_s": {"best conducting": {"600 K": 0.00048, "900 K": 0.025}, "second": {"600 K": 0.00032, "900 K": 0.017}, "third": {"600 K": 0.00011, "900 K": 0.0054}}, "undoped_carriers_of_each_sign_per_cm3": {"600 K": 2000000000000000.0, "900 K": 1e+17}, "fermi_level_above_the_conduction_band_bottom_eV": {"300 K": [-0.04, 0.03, 0.21, null], "600 K": [-0.14, -0.01, 0.2, null], "900 K": [-0.26, -0.08, 0.18, null]}, "conductivity_mass_in_electron_masses": {"300 K": [0.35, 0.36, 0.37, null], "600 K": [0.36, 0.36, 0.38, null], "900 K": [0.37, 0.37, 0.38, null]}, "seebeck_mass_in_electron_masses": {"300 K": [0.36, 0.36, 0.36, null], "600 K": [0.36, 0.36, 0.37, null], "900 K": [0.37, 0.37, 0.37, null]}, "highest_power_factor_over_relaxation_time_1e10_W_per_m_K2_s": {"300 K": 2.6, "600 K": 7.2, "900 K": 13}, "doping_at_that_power_factor_per_cm3": {"300 K": 2e+19, "600 K": 5e+19, "900 K": 1e+20}, "seebeck_coefficient_at_that_power_factor_microvolt_per_K": {"300 K": -133, "600 K": -134, "900 K": -133}, "gap_of_these_bands_eV": 1.06}, "structure": {"cell": {"a": 7.911, "b": 3.918, "c": 7.863, "beta": 90.13}, "sites": [["Tb", "4e", 0.2249, 0.2116, 0.3709], ["S", "4e", 0.1315, 0.7385, 0.1256], ["S", "4e", 0.4967, 0.6604, 0.3897]], "relaxed_in": "r²SCAN", "starting_structure": "a calculated one from the Materials Project"}, "ground_state": {"method": "r²SCAN", "program": "our DFT code", "energy_above_hull_meV_per_atom": 0, "magnetic_order_without_4f_moments": "none"}, "notes_on_the_results": {"notes": ["The bands are r²SCAN's, corrected by a fit to HSE06's own levels at 64 k-points. Near the edges the fit misses a point that is left out of it by about 1 meV, on average.", "The bands have a gap of 1.06 eV, against a gap of 0.63 eV in r²SCAN. The 4f electrons of Tb are held in the core. That leaves out their moments, which would scatter the carriers, and their levels, which may lie in the gap and trap them.", "Within 0.3 eV of their bottom, the conduction bands have minima at Γ (one valley).", "These bands leave out spin–orbit coupling, which our DFT code can't give with the PAW files that we made to hold 4f in the core. It would change the coefficient wherever it splits or moves a band's edge. In VASP's r²SCAN, the bands have a gap of 0.64 eV with it, and a gap of 0.65 eV without.", "The undoped crystal's own electrons and holes change the coefficient by 10 μV/K or more up to 10¹⁸ per cm³ at 900 K, and the second set's often at heavier doping and lower temperature too. Those values hang on the gap, and on giving electrons and holes the same relaxation time.", "The undoped values hang on the gap, and the coefficient above all on the assumption that electrons and holes have the same relaxation time. At 600 and 900 K the two sets disagree even in its sign, so the bands alone don't settle it. At 600 K they hold only for a perfect crystal, since a real one's defects can outnumber so few carriers. At 600 K the coefficient can be tens of μV/K off, since the sums count no state over 18 kT from the Fermi level. At 300 K the gap is too wide for the sums to give them.", "A null Seebeck coefficient at one doping is where the Fermi level would lie over 0.5 eV beyond the gap, which wasn't calculated.", "The remaining notes are on the crystal's structure and ground state.", "At its size, the gap in r²SCAN is typically 20 to 40% too narrow, by our tests, and can be under half the real one."]}, "run_times": {"this_property": ["Our DFT code, r²SCAN single point with band energies, 3 runs (12 atoms, 72 k-points): from 12 s (bands at 16 k-points) to 36 s (bands at 52 k-points) on 4 vCPUs (Intel Xeon), summing to 73 s.", "Our DFT code, r²SCAN single point with band energies, 3 runs (12 atoms, 72 k-points): from 9 s (bands at 268 k-points) to 17 s (bands at 221 k-points) on 16 vCPUs, summing to 36 s.", "Gaussian-process model of a hybrid's correction to the bands, 3 runs: 2 s each on 4 vCPUs (Intel Xeon), summing to 6 s.", "Our DFT code, HSE06 single point with band energies, 2 runs (12 atoms, 36 k-points, light settings): 4.2 min (bands at 28 k-points) and 4.4 min (bands at 20 k-points) on 16 vCPUs (AMD EPYC).", "BoltzTraP2, band interpolation and Boltzmann transport (12 atoms, 3 bands, 764 irreducible k-points): 22 s on 4 vCPUs (Intel Xeon).", "BoltzTraP2, band interpolation and search for valleys (12 atoms, 3 bands, 764 irreducible k-points): 21 s on 4 vCPUs (Intel Xeon).", "Together these used 2.6 vCPU-hours."]}}